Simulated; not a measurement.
{"formula": "Ti4Mo2Si3C3", "space_group": "C2/c", "property": "Bader charges", "method": {"name": "r²SCAN, with Bader's analysis of the density", "program": "our DFT code", "known_error": "In our tests on over 100 crystals, our DFT code's and VASP's mean charges of an element differed by 0.01 e in the median, and by about 0.3 e at most, in perchlorates, where our DFT code's match a calculation with all the electrons."}, "notes": ["A Bader charge is not an oxidation state: in a salt it's usually smaller, and in an alloy it also counts how the atoms share the space.", "Our own script averages the atoms' charges, and gives any maximum of the density on a bond between two like atoms of a non-metal or metalloid to those atoms.", "Electrons between the atoms, as in an electride, count as an atom's unless the density has a maximum there."], "values": {"mean_charges_e": {"Ti": 1.53, "Mo": 0.83, "Si": -0.82, "C": -1.77}, "mean_basin_volumes_Å3": {"Ti": 9.1, "Mo": 13.4, "Si": 18.6, "C": 11.2}}, "structure": {"cell": {"a": 9.102, "b": 5.271, "c": 13.102, "beta": 103.47}, "sites": [["Ti", "8f", 0.1149, 0.0821, 0.0959], ["Ti", "8f", 0.2176, 0.0843, 0.4042], ["Mo", "8f", 0.0553, 0.4151, 0.9116], ["Si", "4e", 0, 0.8829, 0.25], ["Si", "8f", 0.1499, 0.4345, 0.2504], ["C", "4c", 0.25, 0.25, 0], ["C", "8f", 0.0856, 0.2432, 0.4999]], "relaxed_in": "r²SCAN", "starting_structure": "a calculated one from the Open Quantum Materials Database"}, "ground_state": {"method": "r²SCAN", "program": "our DFT code", "energy_above_hull_meV_per_atom": 122, "magnetic_order": "none"}, "run_times": {"this_property": ["Our DFT code, r²SCAN single point with Bader charges (24 atoms, 297 k-points): 61 s on 16 vCPUs (Intel Xeon)."]}}